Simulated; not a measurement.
{"material": "amorphous Si₉₀Mg₁₀ oxynitride with 16% N", "nominal_atomic_percent": {"Mg": 3.62, "N": 10.2, "O": 53.56, "Si": 32.62}, "how_its_cells_were_made": "The learned potential PET-MAD-S 1.6 cooled 6 melts of about 98 atoms (starting temperature 3700 to 4300 K) at 82 to 95 K/ps, with its pressure corrected to DFT's, to 45% of their starting temperature, and then to 300 K in a few ps. VASP, in r²SCAN+rVV10 without spin, then relaxed each glass's atoms and volume at 0 K. Springs kept the hot anions from pairing. So fast a quench leaves more disorder than a real glass has, and the composition may really crystallise or unmix.", "cell": "Number 6 of 6. One cell's values scatter about the glass's.", "atoms_in_the_cell": {"Mg": 3, "N": 10, "O": 52, "Si": 32}, "structure": {"method": "A learned potential's quench, last relaxed in r²SCAN+rVV10 by our DFT code.", "cubic_cell_side_angstrom": 10.782, "positions_angstrom": {"Mg": [[8.0, 2.06, 4.4], [5.56, 9.1, 9.68], [6.58, 7.47, 7.57]], "N": [[7.37, 9.18, 6.86], [10.21, 1.57, 0.73], [1.26, 8.7, 9.47], [1.95, 0.27, 0.26], [1.16, 0.62, 5.84], [1.01, 0.55, 2.94], [5.78, 3.58, 7.3], [3.46, 0.61, 4.29], [9.49, 8.22, 8.22], [4.85, 4.92, 4.65]], "O": [[6.79, 8.63, 1.58], [10.14, 3.69, 9.51], [9.33, 5.76, 4.89], [8.65, 7.37, 2.89], [7.86, 10.03, 9.87], [9.02, 7.9, 0.26], [5.91, 0.03, 2.94], [3.02, 9.7, 6.77], [3.72, 4.17, 2.3], [7.41, 3.9, 5.14], [2.22, 5.54, 5.66], [9.44, 8.29, 5.28], [5.36, 10.47, 0.42], [1.58, 2.74, 1.63], [4.81, 2.42, 9.16], [8.38, 1.77, 9.96], [3.57, 2.09, 6.69], [8.98, 4.56, 7.28], [4.95, 5.22, 9.43], [6.33, 4.12, 2.16], [7.28, 6.12, 1.0], [1.71, 7.8, 1.31], [1.76, 2.67, 4.65], [8.74, 3.87, 1.0], [4.88, 8.35, 7.96], [9.89, 2.1, 7.35], [5.27, 2.47, 3.72], [1.41, 5.29, 1.84], [4.08, 7.32, 5.75], [6.93, 5.86, 6.37], [9.87, 2.15, 4.29], [0.36, 7.07, 3.51], [3.27, 9.7, 2.25], [7.96, 0.22, 1.38], [3.94, 1.23, 1.7], [0.84, 0.43, 8.47], [2.8, 4.16, 10.62], [10.15, 10.17, 10.36], [0.84, 6.43, 7.92], [7.03, 7.71, 9.4], [0.75, 8.64, 6.75], [2.93, 6.68, 10.06], [2.98, 6.65, 3.42], [7.13, 0.77, 5.33], [3.61, 9.1, 10.63], [6.83, 3.93, 10.21], [0.72, 3.98, 7.16], [1.84, 9.21, 4.42], [5.23, 9.63, 5.55], [9.68, 10.49, 6.66], [5.67, 0.6, 7.44], [2.93, 4.9, 8.06]], "Si": [[6.48, 10.46, 6.24], [1.67, 5.27, 7.15], [5.99, 4.5, 5.89], [8.99, 9.02, 6.71], [1.65, 9.67, 5.94], [3.52, 6.12, 4.85], [6.54, 10.25, 1.56], [4.96, 2.02, 7.56], [3.61, 10.54, 0.84], [5.69, 3.82, 9.08], [9.42, 2.81, 10.71], [0.4, 7.96, 8.2], [3.35, 5.24, 9.57], [2.37, 10.36, 3.39], [1.61, 6.74, 2.53], [7.27, 4.53, 0.88], [8.43, 8.5, 9.61], [8.35, 5.06, 5.9], [2.35, 8.05, 10.61], [8.86, 0.38, 10.76], [4.31, 8.75, 6.52], [0.54, 1.6, 4.22], [0.96, 1.28, 1.34], [2.69, 1.58, 5.46], [7.96, 7.51, 1.43], [10.14, 3.59, 7.9], [4.67, 1.05, 3.16], [10.74, 0.77, 7.17], [9.66, 7.19, 4.12], [2.38, 4.08, 1.4], [5.05, 3.98, 3.15], [0.89, 10.35, 9.87]]}}, "density": {"method": "The volume that VASP's r²SCAN+rVV10 gave after the learned potential's quench.", "known_error": "It was 4% from the measured density (root mean square) in 45 oxide glasses and dense films.", "g_per_cm3": 2.58}, "thermal_conductivity": {"method": "Calculated by the harmonic theory of Allen and Feldman, in r²SCAN+rVV10 without spin, by our plane-wave PAW DFT code. That relaxed the cell's atoms again at its volume, to 0.003 eV/Å, and found its force constants by perturbation theory, at 500 eV and Γ. They were interpolated to 4×4×4 wavevectors, with the long-ranged forces of the Born charges. A mode's diffusivity sums its couplings to the others by the heat flux, and we gave that sum's delta function a Gaussian's standard deviation of 1.6 meV, which is four spacings of the lower half of the modes. The modes have Bose–Einstein statistics, and the structure is frozen at every temperature. Anharmonicity, the long free paths of sound waves, any electrons' heat and a film's interfaces are left out.", "known_error": "It usually reads low, and it failed its check on films. For about 55 bulk oxide glasses at room temperature, it gave a median 0.8 of the measured value, and 0.65 to 1.1 for eight in ten. About a quarter of those were measured as diffusivities, which we multiplied by our own heat capacities. For 19 oxide and nitride films the median was 0.8 too, but that range was 0.5 to 1.6, and it predicted the changes between one laboratory's films no better than assuming none. In–Zn and In–Ga–Zn oxides read 0.45 to 0.75, and no oxide of Hf or Zr could be checked. Other temperatures are nearly unchecked, and the cold values can be much lower still, as Si₃N₄'s was at 100 K.", "at_300_k_w_per_m_k": 1.08, "along_x_y_and_z_at_300_k_w_per_m_k": [1.07, 1.07, 1.1], "by_temperature_w_per_m_k": {"100 K": 0.483, "150 K": 0.709, "200 K": 0.872, "250 K": 0.991, "300 K": 1.08, "400 K": 1.2, "500 K": 1.28, "600 K": 1.32}}, "dielectric_response": {"method": "Perturbation theory in r²SCAN+rVV10 by our DFT code, on a shifted 2×2×2 mesh, with the ions' part from the harmonic modes at Γ. One soft mode can dominate that part in a cell.", "known_error": "These weren't themselves checked against measurements. In 356 oxide cells both constants were a median 2% above those of a method in VASP, whose static constant erred by about 25% against measured oxides. That one was 1.6 to 1.8 times too high for five of nine films with much La or Zr, and only 0.4 to 0.6 of the four highest measured constants, those of Nb₂O₅, SrTa₂O₆, LaLuO₃ and a bismuth borate.", "electronic_dielectric_constant": 2.56, "static_dielectric_constant": 5.67, "mean_born_charges_e": {"Mg": 2.09, "N": -2.05, "O": -1.72, "Si": 3.24}}, "run_times": ["r²SCAN+rVV10 relaxation, perturbation theory with a field and Allen–Feldman sums in our DFT code (97 atoms): 329 s on 16 vCPUs (AMD EPYC)."]}